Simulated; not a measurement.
{"formula": "C15H15BF4N2", "space_group": "P2_1", "property": "relaxed structure and formation energy", "method": {"name": "r²SCAN+rVV10", "program": "dft", "known_error": "On molecular and organic crystals with hydrogen in our tests, none with a Hubbard U, it put 14 formation energies 0.1 eV per atom below their measured enthalpies, and made volumes 5% too small, on average. Its competing phases and elements may have used any of our builds. Put on one zero, their energies agreed within 0.13 meV per atom in nine of ten, but about one magnetic run in fifty ended in another state."}, "notes": ["The hull is built from a list of measured and predicted phases of these elements, in the same method. Most of those were relaxed by a learned potential and then loosely by DFT, which in a few left the potential's cell as it was.", "The formation energy leaves out zero-point energy, which matters with so much hydrogen, and in our tests those of compounds rich in N–H bonds lay 0.06 to 0.19 eV per atom below their measured enthalpies.", "The cohesive energy is relative to free atoms, and not to free molecules.", "An organic compound can lie far above the hull and still keep, since its bonds change only over high barriers.", "The groups are judged by their atoms' distances, and leave out bonds to metals.", "A label such as C1 counts that element's sites, in the structure's order.", "The formation energy is relative to graphite, H₂ molecules, α-rhombohedral B, N₂ molecules and F₂ molecules.", "Our list of phases has no other structure of this formula, so none was compared.", "In a crystal of molecules, the gap in r²SCAN+rVV10 was typically 35 to 45% narrower than by G₀W₀ in our tests."], "structure": {"cell": {"a": 6.195, "b": 11.294, "c": 9.631, "beta": 103.85}, "sites": [["C", "2a", 0.017, 0, 0.3548], ["C", "2a", 0.0618, 0.0463, 0.6058], ["C", "2a", 0.0779, 0.3671, 0.8538], ["C", "2a", 0.1385, 0.6105, 0.4307], ["C", "2a", 0.1446, 0.9894, 0.4969], ["C", "2a", 0.1776, 0.5637, 0.6792], ["C", "2a", 0.1854, 0.033, 0.1526], ["C", "2a", 0.1796, 0.0364, 0.7519], ["C", "2a", 0.2553, 0.6195, 0.571], ["C", "2a", 0.2485, 0.3073, 0.3859], ["C", "2a", 0.3298, 0.3598, 0.2797], ["C", "2a", 0.3513, 0.9248, 0.5393], ["C", "2a", 0.373, 0.9753, 0.7905], ["C", "2a", 0.3762, 0.3134, 0.5269], ["C", "2a", 0.4655, 0.9198, 0.6855], ["H", "2a", 0.0027, 0.3221, 0.9301], ["H", "2a", 0.0567, 0.0967, 0.1069], ["H", "2a", 0.0895, 0.2623, 0.3614], ["H", "2a", 0.1371, 0.3036, 0.7867], ["H", "2a", 0.1084, 0.0787, 0.8318], ["H", "2a", 0.2007, 0.6509, 0.3456], ["H", "2a", 0.2161, 0.4216, 0.9097], ["H", "2a", 0.2351, 0.8919, 0.2905], ["H", "2a", 0.2421, 0.9857, 0.0699], ["H", "2a", 0.2365, 0.3557, 0.1692], ["H", "2a", 0.2708, 0.5724, 0.7891], ["H", "2a", 0.3251, 0.0768, 0.2239], ["H", "2a", 0.3238, 0.2703, 0.6141], ["H", "2a", 0.4089, 0.6691, 0.5991], ["H", "2a", 0.4612, 0.9683, 0.9015], ["B", "2a", 0.3443, 0.7168, 0.025], ["N", "2a", 0.0947, 0.9435, 0.2379], ["N", "2a", 0.4316, 0.8701, 0.4374], ["F", "2a", 0.1827, 0.7698, 0.9148], ["F", "2a", 0.2451, 0.6213, 0.0799], ["F", "2a", 0.4212, 0.7995, 0.1346], ["F", "2a", 0.4783, 0.1774, 0.0294]], "relaxed_in": "r²SCAN+rVV10", "before_relaxation": {"source": "a measured one from the Crystallography Open Database", "space_group": "P2_1", "cell": {"a": 6.212, "b": 11.733, "c": 9.807, "beta": 103.07}, "sites": [["C", "2a", 0.0212, 0, 0.3525], ["C", "2a", 0.0696, 0.0423, 0.6003], ["C", "2a", 0.078, 0.3753, 0.8545], ["C", "2a", 0.1277, 0.6058, 0.4333], ["C", "2a", 0.1485, 0.9868, 0.4917], ["C", "2a", 0.1686, 0.5641, 0.6775], ["C", "2a", 0.1888, 0.0343, 0.1515], ["C", "2a", 0.1909, 0.032, 0.7421], ["C", "2a", 0.2437, 0.6166, 0.5684], ["C", "2a", 0.2578, 0.3031, 0.4027], ["C", "2a", 0.3328, 0.3552, 0.2978], ["C", "2a", 0.3522, 0.9217, 0.5301], ["C", "2a", 0.3798, 0.9724, 0.7771], ["C", "2a", 0.3847, 0.3097, 0.5396], ["C", "2a", 0.4673, 0.916, 0.6718], ["H", "2a", 0.0169, 0.3369, 0.9261], ["H", "2a", 0.0711, 0.0869, 0.1072], ["H", "2a", 0.1214, 0.2631, 0.3829], ["H", "2a", 0.1298, 0.3181, 0.7964], ["H", "2a", 0.1361, 0.0685, 0.8138], ["H", "2a", 0.1809, 0.6417, 0.3606], ["H", "2a", 0.202, 0.4238, 0.8998], ["H", "2a", 0.221, 0.9002, 0.278], ["H", "2a", 0.2481, 0.9959, 0.0792], ["H", "2a", 0.2494, 0.3503, 0.204], ["H", "2a", 0.2486, 0.5729, 0.7716], ["H", "2a", 0.3071, 0.077, 0.2137], ["H", "2a", 0.3341, 0.2717, 0.612], ["H", "2a", 0.3762, 0.66, 0.5887], ["H", "2a", 0.4562, 0.9676, 0.8725], ["B", "2a", 0.3416, 0.7192, 0.0226], ["N", "2a", 0.0968, 0.9469, 0.2353], ["N", "2a", 0.4258, 0.8673, 0.4277], ["F", "2a", 0.1803, 0.7667, 0.9151], ["F", "2a", 0.241, 0.6346, 0.0859], ["F", "2a", 0.4194, 0.8004, 0.123], ["F", "2a", 0.4888, 0.1749, 0.0274]]}}, "values": {"formation_energy_eV_per_atom": -0.477, "energy_above_hull_meV_per_atom": 155, "cohesive_energy_eV_per_atom": 5.07, "band_gap_eV": 3.03, "gap_is_direct": false, "least_direct_gap_eV": 3.19, "density_g_per_cm3": 1.57, "volume_Å3_per_atom": 8.84, "magnetic_order": "none", "covalent_groups_of_non_metals_per_formula_unit": {"C15H15N2": 1, "BF4": 1}, "dimensions_of_bonding": 0, "is_polar": true, "nearest_neighbours_Å": {"H–N": 1.07, "C–H": 1.08, "C–N": 1.32, "C–C": 1.36, "B–F": 1.4}, "neighbours": {"C1 and C12": "2 C at 1.37 to 1.45 Å and 1 N at 1.35 to 1.47 Å", "C2, C5 and C15": "3 C at 1.41 to 1.45 Å", "C3 and C7": "3 H at 1.09 Å and 1 N at 1.49 Å", "C4, C6, C8, C9, C10, C11 and C13": "1 H at 1.08 to 1.09 Å and 2 C at 1.36 to 1.43 Å (C–C–C 118 to 121°)", "C14": "1 H at 1.09 Å, 1 N at 1.32 Å and 1 C at 1.40 Å (N–C–C 123°)", "H1, H2, H3, H4, H5, H6, H7, H9, H10, H11, H12, H13, H14 and H15": "1 C at 1.08 to 1.09 Å", "H8": "1 N at 1.07 Å, facing 1 N at 1.65 Å (N–H···N 147°)", "B": "4 F (2 at 1.40 and 2 at 1.41 Å)", "N1": "1 H at 1.07 Å and 3 C (1 at 1.47 and 2 at 1.49 Å)", "N2": "2 C at 1.32 and 1.35 Å (120° apart)", "F1, F2, F3 and F4": "1 B at 1.40 to 1.41 Å"}, "lowest_mixture_of_other_formulas": [{"formula": "C", "share_of_atoms": 0.351}, {"formula": "CH4", "space_group": "I-43m", "share_of_atoms": 0.27, "formation_energy_eV_per_atom": -0.258, "structure_is_from": "the Materials Project"}, {"formula": "BNH3F3", "space_group": "Pbca", "share_of_atoms": 0.216, "formation_energy_eV_per_atom": -1.88, "structure_is_from": "the Materials Project"}, {"formula": "NH4F", "space_group": "P-43m", "share_of_atoms": 0.162, "formation_energy_eV_per_atom": -0.962, "structure_is_from": "our own calculations"}], "energy_above_that_mixture_meV_per_atom": 155}, "measured": ["Measured at 120 K: a = 6.212 Å, b = 11.733 Å, c = 9.807 Å and β = 103.07° (Pozharskii et al., The Journal of organic chemistry, 2016; COD 4032004). The relaxed volume is 6.0% smaller. In the measured cell, the relaxed fractional coordinates put every atom but H within 0.18 Å of its measured place, and every H within 0.34 Å. A measured place of H is often rough, above all where it was found with X-rays, which hardly see H and put it too near the atom that it is bonded to."], "notes_on_the_results": {"notes": ["DFT reaches this structure both by itself and after a learned potential has taken the relaxation's first steps. No distortion of lower symmetry was looked for, except any that an order of spins or orbitals brings, so the crystal may be unstable against one.", "Its volume ends 6% smaller than in the measured structure from which it began. The calculation leaves out thermal and zero-point expansion.", "The strongest bonds, judged by their lengths, form separate C₁₅H₁₅N₂ and BF₄ groups, and the shortest contact between those is H–F at 2.17 Å. Between atoms other than H it is C–F at 2.90 Å.", "The NH₄F in the mixture lies 11 meV per atom below a measured form, which is in space group P6_3mc (COD 2107259).", "No moments survive from a start with parallel spins.", "The band gap is indirect, from Γ to the zone-boundary point k = (0.5, 0, −0.5). The least direct gap lies at a point near k = (0.21, 0, −0.13). Here k is in the reciprocal axes of the conventional cell."]}, "run_times": {"relaxation_and_ground_state": ["The learned potential PET-MAD, first guess at the structure, which DFT may not use (74 atoms): 28 s on 4 vCPUs (Intel Xeon).", "r²SCAN+rVV10 single point, 2 runs (74 atoms, 12 k-points, spin-polarised): 14 to 31 s each on 16 vCPUs.", "r²SCAN+rVV10 relaxation, 3 runs (74 atoms): from 25 s (12 k-points, 12 steps) to 60 s (12 k-points, 13 steps) on 16 vCPUs, summing to 2.0 min.", "r²SCAN+rVV10 single point with band energies, 3 runs (74 atoms, 20 k-points): from 21 s (bands at 20 k-points) to 78 s (bands at 69 k-points) on 16 vCPUs (Intel Xeon), summing to 2.9 min.", "Together these used 92 vCPU-minutes."]}}